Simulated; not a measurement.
{"formula": "MgIr3Al2", "space_group": "P4/mmm", "property": "orbital make-up of the electronic states", "method": {"name": "r²SCAN, with Löwdin's projections of the states", "program": "our DFT code", "known_error": "In our tests on 61 crystals, our DFT code and VASP agreed within 0.05 eV on a centre and 1 point on a share nine times in ten, but another choice of orbitals often changes a share by 10 to 60% of itself, and typically moves a centre by 0.1 eV, or by 0.3 for an early metal's d and 0.7 for a metal's p."}, "notes": ["Our DFT code projects the states on free atoms' orbitals, made orthogonal by Löwdin's method, and our own script averages over energy, so counts and shares are approximate.", "A shell's centre is the mean energy of the middle 80% of its filled states, over all its element's atoms, and its marks are the means around their 10% and 90% points. Its count includes its share of the bonds, so a formally empty shell has one too.", "Energies are from the Fermi level, and states are counted down to −12 eV, or −17 for Al 3p. A shell may have gaps between its marks, so its centre is a mean and needn't be a level. Weight in a distant band can pull a mark far out, and the centre too.", "Densities of states are of both spins, and are converged to about 5%, except beside narrow peaks and in dips. Those at the Fermi level are averaged over about 0.1 eV, so beside a steep edge they take in its tail.", "The rest of the states lies in shells that aren't named, such as most elements' outer s, or in no orbital, as between the atoms. Most metals' empty p shells aren't projected on, so their neighbours' counts and shares take in part of that weight.", "These states are calculated without spin–orbit coupling, which would split Ir 5d."], "values": {"filled_shells": {"Ir 5d": {"electrons_per_atom": 8.3, "centre_eV": -2.96, "lower_mark_eV": -5.5, "upper_mark_eV": -1.1}, "Al 3p": {"electrons_per_atom": 2.2, "centre_eV": -4.68, "lower_mark_eV": -8.3, "upper_mark_eV": -1.3}}, "states_at_the_fermi_level_per_eV_per_atom": 0.17, "mean_states_per_eV_per_atom_in_ranges_from_the_fermi_level": {"−1.5 to 0 eV": 0.59, "−0.3 to 0 eV": 0.18, "0 to 0.3 eV": 0.16, "0 to 1.5 eV": 0.21}, "shares_at_the_fermi_level_percent": {"Ir 5d": 58, "Al 3p": 18, "the rest": 23}, "states_at_the_fermi_level_per_eV_per_atom_of_its_element": {"Ir 5d": 0.19, "Al 3p": 0.091}}, "structure": {"cell": {"a": 3.008, "c": 9.144}, "sites": [["Mg", "1a", 0, 0, 0], ["Ir", "1d", 0.5, 0.5, 0.5], ["Ir", "2h", 0.5, 0.5, 0.1789], ["Al", "2g", 0, 0, 0.3323]], "relaxed_in": "r²SCAN", "starting_structure": "a calculated one from the Alexandria database"}, "ground_state": {"method": "r²SCAN", "program": "our DFT code", "energy_above_hull_meV_per_atom": 5, "magnetic_order": "none"}, "notes_on_the_results": {"notes": ["Within 1.5 eV of the Fermi level the density of states, per eV and atom and averaged over about 0.1 eV, is highest (1.17) at the lower end of that range. Within 1.5 eV of the Fermi level it is lowest (0.11) at +0.75 eV.", "The remaining notes are on the crystal's structure and ground state.", "The crystal lies 5 meV per atom above another structure of this formula, one built by analogy with a form of Sc₂MgIr₃, in space group Cmmm."]}, "run_times": {"this_property": ["Our DFT code, r²SCAN single point with density of states (6 atoms, 576 k-points, 3,388-point k-mesh for the density of states): 24 s on 4 vCPUs (AMD EPYC)."]}}